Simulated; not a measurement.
{"formula": "Ni3AgSb8", "space_group": "R-3", "property": "orbital make-up of the electronic states", "method": {"name": "r²SCAN, with Löwdin's projections of the states", "program": "our DFT code", "known_error": "In our tests on 61 crystals, our DFT code and VASP agreed within 0.05 eV on a centre and 1 point on a share nine times in ten, but another choice of orbitals often changes a share by 10 to 60% of itself, and typically moves a centre by 0.1 eV, or by 0.3 for an early metal's d and 0.7 for a metal's p."}, "notes": ["Our DFT code projects the states on free atoms' orbitals, made orthogonal by Löwdin's method, and our own script averages over energy, so counts and shares are approximate.", "A shell's centre is the mean energy of the middle 80% of its filled states, over all its element's atoms, and its marks are the means around their 10% and 90% points. Its count includes its share of the bonds, so a formally empty shell has one too.", "Energies are from the Fermi level, and states are counted down to −12 eV, or −17 for Sb 5s and Sb 5p. A shell may have gaps between its marks, so its centre is a mean and needn't be a level. Weight in a distant band can pull a mark far out, and the centre too.", "Densities of states are of both spins, and are converged to about 5%, except beside narrow peaks and in dips. Those at the Fermi level are averaged over about 0.1 eV, so beside a steep edge they take in its tail.", "The rest of the states lies in shells that aren't named, such as most elements' outer s, or in no orbital, as between the atoms. Most metals' empty p shells aren't projected on, so their neighbours' counts and shares take in part of that weight.", "These states are calculated without spin–orbit coupling, which would split Sb 5p."], "structure": {"cell": {"a": 9.067, "c": 10.994}, "sites": [["Ni", "9d", 0.5, 0, 0.5], ["Ag", "3b", 0, 0, 0.5], ["Sb", "6c", 0, 0, 0.1313], ["Sb", "18f", 0.0072, 0.2697, 0.6301]], "relaxed_in": "r²SCAN", "starting_structure": "a calculated one, made by putting other elements into a structure from the Materials Project or the Crystallography Open Database and relaxing it with the learned potential PET-OMat"}, "values": {"filled_shells": {"Ni 3d": {"electrons_per_atom": 8.9, "centre_eV": -2.39, "lower_mark_eV": -3.6, "upper_mark_eV": -1.5}, "Ag 4d": {"electrons_per_atom": 9.7, "centre_eV": -5.54, "lower_mark_eV": -6.1, "upper_mark_eV": -4.4}, "Sb 5s": {"electrons_per_atom": 1.8, "centre_eV": -9.35, "lower_mark_eV": -11.7, "upper_mark_eV": -4.2}, "Sb 5p": {"electrons_per_atom": 3.3, "centre_eV": -3.25, "lower_mark_eV": -7.3, "upper_mark_eV": -0.8}}, "states_at_the_fermi_level_per_eV_per_atom": 0.32, "mean_states_per_eV_per_atom_in_ranges_from_the_fermi_level": {"−1.5 to 0 eV": 0.53, "−0.3 to 0 eV": 0.31, "0 to 0.3 eV": 0.46, "0 to 1.5 eV": 0.43}, "shares_at_the_fermi_level_percent": {"Sb 5p": 60, "Ni 3d": 24, "Sb 5s": 8, "Ag 4d": 2, "the rest": 6}, "states_at_the_fermi_level_per_eV_per_atom_of_its_element": {"Ni 3d": 0.31, "Ag 4d": 0.073, "Sb 5s": 0.038, "Sb 5p": 0.28}}, "ground_state": {"method": "r²SCAN", "program": "our DFT code", "energy_above_hull_meV_per_atom": 68, "magnetic_order": "none"}, "notes_on_the_results": {"notes": ["Within 1.5 eV of the Fermi level the density of states, per eV and atom and averaged over about 0.1 eV, is highest (0.89) at the lower end of that range. Within 1.5 eV of the Fermi level it is lowest (0.29) at −0.10 eV."]}, "run_times": {"this_property": ["Our DFT code, r²SCAN single point with density of states (12 atoms, 6×6×6 k-mesh, 11×11×11 k-mesh for the density of states): 33 s on 16 vCPUs (AMD EPYC)."]}}